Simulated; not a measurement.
{"material": "RhAs on 4H-SiC(000-1)", "family": "contacts to silicon carbide", "design": {"semiconductor": "4H-SiC", "face": "(000-1)", "contact": "RhAs"}, "name": "RhAs on 4H-SiC(000-1)", "semiconductor": "4H-SiC", "semiconductor_face": "(000-1)", "contact": "RhAs", "contact_structure": "relaxed from COD 9017395", "contact_space_group": "Pnma", "spin": "none, so any magnetic order is left out", "terminating_element": null, "segregated_element": null, "method": "Periodic cells of alternating semiconductor and contact, each with two interfaces and its own orientation of the contact, which takes the strain. The learned potential PET-MAD chose each cell's endings and arrangement. Our DFT code then relaxed all but the semiconductor's middle in r²SCAN (PAW, 480 eV). A barrier joins r²SCAN's Fermi level to the bulk's HSE06 band edges through the electrostatic potential in that middle, with spin–orbit coupling in the valence edge. It is the named face's, and the interface energy is the mean of that face's and the opposite one's. The interface energy is against the bulk semiconductor and the strained contact, whose strain energy is the learned potential's, at the chemical potentials given, which are in the middle of any range that is left free, and against the pure element for any added atoms. That with no reservoir has each cell at the potentials that favour it least, of those that the two crystals allow. A relaxation has settled once its forces are under 0.12 eV/Å and the next step promises under 0.03 eV, or once they are under 0.35 eV/Å and two steps have gained under 0.03 eV.", "check_against_measurements": {"summary": "This method failed its comparison with measurements on such contacts. Against 8 published barriers of cleanly laid or reacted contacts on bare 6H-SiC, it was 0.39 eV off (root mean square), and 0.18 eV too high on average. Seven more, on oxygen-covered 3C-SiC, were 0.71 eV too low. Over all 15, the difference between two contacts was 0.51 eV off, which is worse than the 0.41 eV of predicting none, and had the right sign in only 12 of 23 pairs that differ by 0.2 eV or more. Most compounds, and interface energies, are unchecked. The calculated gaps are 0.11 to 0.14 eV under the measured ones in Hara's thesis (Kyoto University). So these values are this method's, and aren't known to be a real contact's.", "properties": {}}, "notes": ["on this polar face the barrier is rough, as the potential's slope in the semiconductor's middle is followed in a straight line to the face", "arsenic's chemical potential is against its layers as r²SCAN relaxed them, which lie much further apart than in grey arsenic", "every interface is clean and at 0 K; the search lets the outer 3 to 4 Å of each crystal mix, which for a reactive metal can take up most or all of the contact, as that may be only 11 Å thick", "the search is short and can miss the lowest arrangement, and the barriers have no image lowering or band bending", "the k-mesh is shifted to leave out the zone's centre, so states at a band's very edge aren't sampled; a negative barrier means that the Fermi level lies in the band, and its size is rough", "VASP supplied the band edges' small steps from the k-mesh to the true extrema, and the spin–orbit shift", "the search could add or remove outer atoms, so the element that meets the contact needn't be the one that usually ends this face"], "electron_barrier_eV": 1.15, "hole_barrier_eV": 1.98, "hse06_band_gap_eV": 3.14, "interface_energy_J_per_m2": 1.13, "interface_energy_with_no_reservoir_J_per_m2": 1.64, "values_are": "means over the cells", "cells_without_a_result": 0, "barrier_standard_error_eV": 0.19, "barrier_standard_error_is": "from the 0.27 eV by which such a contact's cells usually scatter", "chemical_potentials_against_the_elements_eV": {"Si": -0.36, "C": -0.36, "Rh": -0.52, "As": -0.52}, "cells": [{"contact_face": "(100)", "contact_strains_percent": [1.0, -1.7], "area_angstrom2": 65.5, "formula": "C64As36Rh37Si72", "electron_barrier_eV": 1.34, "hole_barrier_eV": 1.79, "interface_energy_J_per_m2": 1.2, "rough_electron_barrier_at_the_opposite_face_eV": 1.17, "k_mesh": [4, 4, 1], "largest_force_eV_per_angstrom": 0.077, "relaxation_settled": true, "thickest_mixed_layer_angstrom": 0.0, "contact_atoms": 73, "contact_atoms_over_3.6_angstrom_from_the_semiconductors": 54, "structure_from_the_learned_potential": {"lattice_angstrom": [[6.152, 0.0, 0.0], [0.0, 10.655, 0.0], [0.904, 1.705, 39.777]], "species": ["As", "As", "As", "Rh", "Rh", "Rh", "Rh", "Rh", "Rh", "As", "As", "As", "As", "As", "As", "Si", "Si", "Si", "Si", "Si", "Si", "Si", "Si", "C", "C", "C", "C", "C", "C", "C", "C", "Si", "Si", "Si", "Si", "Si", "Si", "Si", "Si", "C", "C", "C", "C", "C", "C", "C", "C", "Si", "Si", "Si", "Si", "Si", "Si", "Si", "Si", "C", "C", "C", "C", "C", "C", "C", "C", "Si", "Si", "Si", "Si", "Si", "Si", "Si", "Si", "C", "C", "C", "C", "C", "C", "C", "C", "Si", "Si", "Si", "Si", "Si", "Si", "Si", "Si", "C", "C", "C", "C", "C", "C", "C", "C", "Si", "Si", "Si", "Si", "Si", "Si", "Si", "Si", "C", "C", "C", "C", "C", "C", "C", "C", "Si", "Si", "Si", "Si", "Si", "Si", "Si", "Si", "C", "C", "C", "C", "C", "C", "C", "C", "Si", "Si", "Si", "Si", "Si", "Si", "Si", "Si", "C", "C", "C", "C", "C", "C", "C", "C", "Si", "Si", "Si", "Si", "Si", "Si", "Si", "Si", "Rh", "Rh", "Rh", "Rh", "Rh", "Rh", "Rh", "As", "As", "As", "As", "As", "As", "Rh", "Rh", "Rh", "Rh", "Rh", "Rh", "As", "As", "As", "As", "As", "As", "Rh", "Rh", "Rh", "Rh", "Rh", "Rh", "As", "As", "As", "As", "As", "As", "Rh", "Rh", "Rh", "Rh", "Rh", "Rh", "As", "As", "As", "As", "As", "As", "Rh", "Rh", "Rh", "Rh", "Rh", "Rh", "As", "As", "As"], "cartesian_positions_angstrom": [[5.077, 3.661, -15.378], [5.067, 7.093, -15.385], [4.898, 10.697, -15.194], [2.84, 3.541, -14.223], [2.824, 7.21, -14.213], [0.201, 8.797, -14.153], [0.2, 1.958, -14.117], [3.141, 0.014, -12.836], [-0.03, 5.277, -12.727], [4.297, 8.594, -12.759], [4.264, 2.119, -12.763], [3.701, 5.368, -12.796], [0.773, 10.675, -12.716], [1.126, 7.317, -12.562], [1.242, 3.328, -12.514], [3.083, 0.004, -10.508], [-0.006, 5.32, -10.432], [4.59, 8.014, -10.409], [4.607, 2.644, -10.399], [3.096, 5.344, -10.411], [0.042, 0.016, -10.408], [1.528, 7.957, -10.329], [1.53, 2.684, -10.29], [4.627, 0.866, -9.8], [6.145, 8.887, -9.795], [4.621, 6.239, -9.782], [3.054, 8.891, -9.788], [3.091, 3.565, -9.773], [1.568, 0.899, -9.766], [6.12, 3.553, -9.739], [1.544, 6.181, -9.746], [4.62, 0.882, -7.886], [4.615, 6.229, -7.874], [3.069, 8.884, -7.876], [1.548, 0.891, -7.865], [6.147, 8.883, -7.871], [6.138, 3.554, -7.847], [1.543, 6.203, -7.855], [3.085, 3.561, -7.856], [3.088, 1.779, -7.262], [1.534, 9.77, -7.261], [0.004, 7.107, -7.261], [4.609, 9.766, -7.264], [0.001, 1.772, -7.256], [3.075, 7.109, -7.258], [4.611, 4.455, -7.246], [1.536, 4.43, -7.246], [3.076, 7.107, -5.352], [4.612, 9.768, -5.354], [3.081, 1.777, -5.353], [4.613, 4.447, -5.344], [0.001, 7.106, -5.352], [1.537, 9.769, -5.352], [0.0, 1.774, -5.352], [1.538, 4.438, -5.344], [4.614, 6.221, -4.724], [-0.001, 8.881, -4.727], [4.615, 0.887, -4.726], [-0.002, 3.551, -4.725], [1.539, 6.216, -4.727], [3.075, 8.881, -4.727], [1.54, 0.89, -4.728], [3.077, 3.552, -4.723], [4.614, 6.215, -2.832], [0.0, 8.879, -2.832], [4.614, 0.888, -2.832], [0.0, 3.552, -2.832], [1.538, 6.215, -2.832], [3.076, 8.879, -2.832], [1.538, 0.888, -2.832], [3.076, 3.552, -2.832], [6.152, 5.327, -2.209], [1.538, 7.991, -2.209], [0.0, 0.0, -2.209], [1.538, 2.664, -2.209], [3.076, 5.327, -2.209], [4.614, 7.991, -2.209], [3.076, 10.655, -2.209], [4.614, 2.664, -2.209], [6.152, 5.327, -0.315], [1.538, 7.991, -0.315], [0.0, 0.0, -0.315], [1.538, 2.664, -0.315], [3.076, 5.327, -0.315], [4.614, 7.991, -0.315], [3.076, 10.655, -0.315], [4.614, 2.664, -0.315], [4.614, 6.215, 0.315], [0.0, 8.879, 0.315], [4.614, 0.888, 0.315], [0.0, 3.552, 0.315], [1.538, 6.215, 0.315], [3.076, 8.879, 0.315], [1.538, 0.888, 0.315], [3.076, 3.552, 0.315], [4.614, 6.215, 2.203], [0.0, 8.879, 2.203], [4.614, 0.888, 2.203], [0.0, 3.552, 2.203], [1.538, 6.215, 2.203], [3.076, 8.879, 2.203], [1.538, 0.888, 2.203], [3.076, 3.552, 2.203], [3.076, 7.103, 2.826], [4.614, 9.767, 2.826], [3.076, 1.776, 2.826], [4.614, 4.44, 2.826], [0.0, 7.103, 2.826], [1.538, 9.767, 2.826], [0.0, 1.776, 2.826], [1.538, 4.44, 2.826], [3.086, 7.109, 4.708], [4.615, 9.776, 4.745], [3.07, 1.757, 4.731], [4.618, 4.437, 4.696], [0.0, 7.121, 4.707], [1.532, 9.765, 4.746], [-0.004, 1.769, 4.74], [1.535, 4.436, 4.694], [4.632, 6.215, 5.319], [-0.01, 8.887, 5.404], [4.61, 0.893, 5.417], [-0.002, 3.554, 5.341], [1.535, 6.219, 5.29], [3.082, 8.881, 5.377], [1.526, 0.875, 5.407], [3.077, 3.54, 5.295], [1.542, 6.214, 7.141], [3.08, 3.55, 7.148], [4.645, 6.196, 7.191], [0.0, 3.564, 7.223], [3.085, 8.86, 7.272], [1.507, 0.877, 7.328], [6.132, 8.87, 7.333], [4.606, 0.912, 7.345], [3.094, 5.324, 7.69], [1.542, 2.686, 7.813], [1.536, 7.962, 7.827], [0.034, 5.328, 7.847], [4.604, 2.737, 7.89], [4.606, 7.921, 7.908], [3.064, 10.644, 7.947], [6.113, -0.005, 8.036], [2.835, 5.327, 9.512], [1.774, 3.034, 9.63], [1.779, 7.618, 9.639], [0.411, 5.323, 9.723], [4.369, 7.536, 9.77], [4.379, 3.119, 9.768], [3.055, 10.635, 9.825], [6.021, -0.009, 10.002], [1.553, 1.327, 11.15], [1.538, 9.324, 11.159], [0.072, 7.078, 11.228], [0.074, 3.559, 11.231], [4.43, 1.38, 11.279], [4.426, 9.259, 11.287], [4.096, 5.304, 11.409], [2.72, 3.499, 12.41], [2.726, 7.118, 12.418], [3.002, 10.647, 12.737], [5.871, 5.316, 13.089], [5.948, 1.805, 13.155], [5.946, 8.827, 13.162], [1.104, 10.645, 14.188], [1.093, 6.993, 14.203], [1.092, 3.643, 14.201], [3.548, 8.736, 14.197], [3.545, 1.905, 14.196], [3.566, 5.317, 14.304], [4.916, 3.577, 15.385], [4.911, 7.05, 15.384], [4.887, 10.641, 15.371], [1.83, 1.774, 15.947], [1.827, 5.312, 15.995], [1.828, 8.847, 15.946], [0.493, 3.525, 17.1], [0.488, 7.097, 17.092], [0.482, 10.639, 17.08], [4.202, 1.756, 17.065], [4.22, 5.313, 17.136], [4.199, 8.864, 17.075], [2.848, 3.529, 18.216], [2.848, 7.092, 18.224], [2.844, 10.636, 18.194], [5.929, 1.751, 18.806], [5.94, 5.315, 18.833], [5.923, 8.869, 18.804], [1.126, 3.543, 19.96], [1.11, 7.104, 19.932], [1.131, -0.027, 19.944], [3.57, 1.76, 19.908], [3.552, 5.309, 19.953], [3.558, 8.873, 19.933], [4.918, 3.526, 21.066], [4.906, 7.086, 21.044], [4.916, 10.64, 21.059], [1.853, 1.752, 21.628], [1.837, 5.276, 21.682], [1.84, 8.889, 21.675], [0.472, 3.441, 22.831], [0.522, 7.083, 22.788], [0.468, 10.715, 22.806], [4.155, 1.755, 22.777], [4.209, 5.32, 22.758], [4.205, 8.839, 22.754], [2.87, 3.516, 23.885], [2.818, 7.084, 23.992], [2.879, 10.643, 23.882]]}, "structure_relaxed_in_r2scan": {"lattice_angstrom": [[6.152, 0.0, 0.0], [0.0, 10.655, 0.0], [0.879, 1.754, 39.847]], "species": ["As", "As", "As", "Rh", "Rh", "Rh", "Rh", "Rh", "Rh", "As", "As", "As", "As", "As", "As", "Si", "Si", "Si", "Si", "Si", "Si", "Si", "Si", "C", "C", "C", "C", "C", "C", "C", "C", "Si", "Si", "Si", "Si", "Si", "Si", "Si", "Si", "C", "C", "C", "C", "C", "C", "C", "C", "Si", "Si", "Si", "Si", "Si", "Si", "Si", "Si", "C", "C", "C", "C", "C", "C", "C", "C", "Si", "Si", "Si", "Si", "Si", "Si", "Si", "Si", "C", "C", "C", "C", "C", "C", "C", "C", "Si", "Si", "Si", "Si", "Si", "Si", "Si", "Si", "C", "C", "C", "C", "C", "C", "C", "C", "Si", "Si", "Si", "Si", "Si", "Si", "Si", "Si", "C", "C", "C", "C", "C", "C", "C", "C", "Si", "Si", "Si", "Si", "Si", "Si", "Si", "Si", "C", "C", "C", "C", "C", "C", "C", "C", "Si", "Si", "Si", "Si", "Si", "Si", "Si", "Si", "C", "C", "C", "C", "C", "C", "C", "C", "Si", "Si", "Si", "Si", "Si", "Si", "Si", "Si", "Rh", "Rh", "Rh", "Rh", "Rh", "Rh", "Rh", "As", "As", "As", "As", "As", "As", "Rh", "Rh", "Rh", "Rh", "Rh", "Rh", "As", "As", "As", "As", "As", "As", "Rh", "Rh", "Rh", "Rh", "Rh", "Rh", "As", "As", "As", "As", "As", "As", "Rh", "Rh", "Rh", "Rh", "Rh", "Rh", "As", "As", "As", "As", "As", "As", "Rh", "Rh", "Rh", "Rh", "Rh", "Rh", "As", "As", "As"], "cartesian_positions_angstrom": [[5.181, 3.615, -15.393], [5.057, 7.069, -15.422], [4.864, 10.69, -15.198], [2.947, 3.496, -14.259], [2.768, 7.186, -14.308], [0.181, 8.754, -14.206], [0.375, 1.894, -14.148], [3.262, 0.15, -12.849], [-0.234, 5.121, -12.617], [4.247, 8.631, -12.819], [4.504, 2.26, -12.731], [3.566, 5.416, -12.763], [0.894, 10.573, -12.766], [1.018, 7.152, -12.653], [1.322, 3.39, -12.554], [3.101, 0.022, -10.523], [-0.034, 5.305, -10.386], [4.577, 8.016, -10.434], [4.646, 2.651, -10.372], [3.074, 5.344, -10.384], [0.064, 0.004, -10.431], [1.503, 7.934, -10.394], [1.549, 2.689, -10.317], [4.65, 0.867, -9.796], [6.14, 8.879, -9.809], [4.599, 6.247, -9.759], [3.036, 8.891, -9.818], [3.11, 3.562, -9.766], [1.577, 0.901, -9.774], [6.15, 3.543, -9.703], [1.522, 6.185, -9.734], [4.632, 0.875, -7.894], [4.607, 6.234, -7.871], [3.06, 8.885, -7.909], [1.552, 0.895, -7.882], [6.146, 8.882, -7.896], [6.152, 3.55, -7.836], [1.537, 6.207, -7.859], [3.094, 3.56, -7.862], [3.096, 1.777, -7.26], [1.532, 9.774, -7.266], [-0.0, 7.112, -7.252], [4.606, 9.76, -7.267], [0.007, 1.77, -7.24], [3.069, 7.117, -7.249], [4.618, 4.455, -7.235], [1.548, 4.435, -7.234], [3.074, 7.11, -5.356], [4.61, 9.765, -5.362], [3.083, 1.775, -5.359], [4.614, 4.447, -5.345], [-0.001, 7.109, -5.355], [1.536, 9.77, -5.363], [0.002, 1.773, -5.351], [1.543, 4.44, -5.345], [4.613, 6.222, -4.72], [-0.0, 8.882, -4.725], [4.616, 0.884, -4.724], [0.001, 3.552, -4.72], [1.537, 6.218, -4.721], [3.072, 8.882, -4.724], [1.543, 0.889, -4.724], [3.079, 3.549, -4.719], [4.614, 6.215, -2.832], [0.0, 8.879, -2.832], [4.614, 0.888, -2.832], [0.0, 3.552, -2.832], [1.538, 6.215, -2.832], [3.076, 8.879, -2.832], [1.538, 0.888, -2.832], [3.076, 3.552, -2.832], [6.152, 5.327, -2.209], [1.538, 7.991, -2.209], [0.0, 0.0, -2.209], [1.538, 2.664, -2.209], [3.076, 5.327, -2.209], [4.614, 7.991, -2.209], [3.076, 10.655, -2.209], [4.614, 2.664, -2.209], [6.152, 5.327, -0.315], [1.538, 7.991, -0.315], [0.0, 0.0, -0.315], [1.538, 2.664, -0.315], [3.076, 5.327, -0.315], [4.614, 7.991, -0.315], [3.076, 10.655, -0.315], [4.614, 2.664, -0.315], [4.614, 6.215, 0.315], [0.0, 8.879, 0.315], [4.614, 0.888, 0.315], [0.0, 3.552, 0.315], [1.538, 6.215, 0.315], [3.076, 8.879, 0.315], [1.538, 0.888, 0.315], [3.076, 3.552, 0.315], [4.614, 6.215, 2.203], [0.0, 8.879, 2.203], [4.614, 0.888, 2.203], [0.0, 3.552, 2.203], [1.538, 6.215, 2.203], [3.076, 8.879, 2.203], [1.538, 0.888, 2.203], [3.076, 3.552, 2.203], [3.076, 7.103, 2.826], [4.614, 9.767, 2.826], [3.076, 1.776, 2.826], [4.614, 4.44, 2.826], [0.0, 7.103, 2.826], [1.538, 9.767, 2.826], [0.0, 1.776, 2.826], [1.538, 4.44, 2.826], [3.086, 7.109, 4.712], [4.616, 9.773, 4.747], [3.07, 1.757, 4.735], [4.618, 4.436, 4.699], [-0.002, 7.119, 4.711], [1.53, 9.764, 4.748], [-0.005, 1.766, 4.742], [1.533, 4.435, 4.697], [4.628, 6.211, 5.32], [-0.011, 8.883, 5.405], [4.61, 0.889, 5.413], [-0.003, 3.552, 5.337], [1.536, 6.217, 5.291], [3.08, 8.879, 5.374], [1.528, 0.873, 5.403], [3.075, 3.543, 5.296], [1.543, 6.212, 7.141], [3.079, 3.547, 7.149], [4.643, 6.194, 7.195], [-0.002, 3.557, 7.221], [3.085, 8.859, 7.272], [1.51, 0.866, 7.33], [6.128, 8.867, 7.342], [4.608, 0.905, 7.348], [3.089, 5.318, 7.705], [1.54, 2.676, 7.805], [1.537, 7.958, 7.827], [0.036, 5.324, 7.835], [4.602, 2.73, 7.883], [4.599, 7.913, 7.912], [3.069, 10.639, 7.951], [6.116, -0.007, 8.038], [2.846, 5.298, 9.544], [1.753, 2.987, 9.629], [1.77, 7.646, 9.65], [0.411, 5.331, 9.704], [4.34, 7.535, 9.783], [4.364, 3.105, 9.757], [3.068, 10.634, 9.843], [6.043, 0.002, 10.013], [1.576, 1.332, 11.185], [1.556, 9.324, 11.185], [0.058, 7.062, 11.212], [0.055, 3.581, 11.193], [4.454, 1.383, 11.27], [4.472, 9.266, 11.28], [4.061, 5.323, 11.443], [2.68, 3.518, 12.444], [2.674, 7.103, 12.472], [3.067, 10.641, 12.728], [5.859, 5.316, 13.098], [5.989, 1.829, 13.143], [5.989, 8.798, 13.166], [1.158, 10.644, 14.17], [1.112, 6.937, 14.292], [1.116, 3.687, 14.27], [3.555, 8.712, 14.23], [3.552, 1.927, 14.226], [3.587, 5.314, 14.357], [4.938, 3.563, 15.409], [4.933, 7.064, 15.413], [4.917, 10.646, 15.385], [1.845, 1.771, 15.951], [1.848, 5.312, 16.082], [1.848, 8.859, 15.956], [0.487, 3.504, 17.122], [0.489, 7.125, 17.128], [0.49, 10.635, 17.11], [4.237, 1.744, 17.11], [4.236, 5.318, 17.155], [4.232, 8.878, 17.105], [2.871, 3.527, 18.249], [2.869, 7.103, 18.265], [2.867, 10.638, 18.24], [5.954, 1.754, 18.841], [5.956, 5.314, 18.85], [5.946, 8.868, 18.842], [1.159, 3.546, 19.982], [1.141, 7.076, 19.977], [1.156, -0.02, 19.964], [3.556, 1.773, 19.929], [3.534, 5.293, 19.994], [3.531, 8.87, 19.984], [4.94, 3.548, 21.106], [4.915, 7.08, 21.065], [4.914, 10.632, 21.075], [1.857, 1.761, 21.659], [1.866, 5.295, 21.74], [1.845, 8.895, 21.729], [0.494, 3.47, 22.861], [0.528, 7.104, 22.831], [0.453, 10.709, 22.819], [4.181, 1.755, 22.767], [4.264, 5.348, 22.803], [4.209, 8.822, 22.768], [2.913, 3.539, 23.89], [2.833, 7.077, 24.088], [2.852, 10.647, 23.892]]}}, {"contact_face": "(010)", "contact_strains_percent": [1.0, -6.1], "area_angstrom2": 32.8, "formula": "C32As13Rh15Si36", "electron_barrier_eV": 0.96, "hole_barrier_eV": 2.17, "interface_energy_J_per_m2": 1.06, "rough_electron_barrier_at_the_opposite_face_eV": 1.56, "k_mesh": [6, 4, 1], "largest_force_eV_per_angstrom": 0.093, "relaxation_settled": true, "thickest_mixed_layer_angstrom": 0.0, "contact_atoms": 28, "contact_atoms_over_3.6_angstrom_from_the_semiconductors": 20, "structure_from_the_learned_potential": {"lattice_angstrom": [[4.614, 2.664, 0.0], [-3.076, 5.327, 0.0], [-2.381, 1.114, 35.393]], "species": ["As", "As", "Rh", "Rh", "Rh", "Rh", "As", "As", "Si", "Si", "Si", "Si", "C", "C", "C", "C", "Si", "Si", "Si", "Si", "C", "C", "C", "C", "Si", "Si", "Si", "Si", "C", "C", "C", "C", "Si", "Si", "Si", "Si", "C", "C", "C", "C", "Si", "Si", "Si", "Si", "C", "C", "C", "C", "Si", "Si", "Si", "Si", "C", "C", "C", "C", "Si", "Si", "Si", "Si", "C", "C", "C", "C", "Si", "Si", "Si", "Si", "C", "C", "C", "C", "Si", "Si", "Si", "Si", "Rh", "Rh", "Rh", "As", "As", "As", "Rh", "Rh", "Rh", "As", "As", "Rh", "As", "As", "Rh", "Rh", "Rh", "As", "As", "Rh"], "cartesian_positions_angstrom": [[0.545, 2.403, -14.535], [0.812, 7.27, -14.537], [-1.475, 3.905, -14.443], [1.101, 4.769, -14.438], [2.2, 2.514, -12.794], [0.197, 0.653, -12.793], [-0.52, 5.441, -12.644], [2.912, 4.829, -12.646], [1.588, 2.631, -10.476], [-0.005, 0.063, -10.475], [3.056, 5.324, -10.33], [-0.016, 5.317, -10.329], [0.02, 3.526, -9.81], [1.524, 6.249, -9.809], [3.073, 3.561, -9.731], [-1.532, 6.212, -9.73], [0.009, 3.542, -7.882], [1.532, 6.232, -7.881], [3.075, 3.553, -7.861], [-1.538, 6.218, -7.86], [1.532, 4.45, -7.263], [-1.533, 4.433, -7.262], [0.002, 1.777, -7.244], [0.001, 7.107, -7.243], [0.001, 7.106, -5.349], [0.001, 1.779, -5.349], [1.536, 4.444, -5.355], [-1.537, 4.438, -5.355], [1.538, 6.217, -4.722], [1.539, 0.887, -4.723], [3.074, 3.555, -4.723], [0.001, 3.554, -4.722], [1.538, 6.215, -2.832], [1.538, 0.888, -2.832], [3.076, 3.552, -2.832], [0.0, 3.552, -2.832], [3.076, 5.327, -2.209], [0.0, 5.327, -2.209], [0.0, 0.0, -2.209], [1.538, 2.664, -2.209], [3.076, 5.327, -0.315], [0.0, 5.327, -0.315], [0.0, 0.0, -0.315], [1.538, 2.664, -0.315], [1.538, 6.215, 0.315], [1.538, 0.888, 0.315], [3.076, 3.552, 0.315], [0.0, 3.552, 0.315], [1.538, 6.215, 2.203], [1.538, 0.888, 2.203], [3.076, 3.552, 2.203], [0.0, 3.552, 2.203], [0.0, 7.103, 2.826], [0.0, 1.776, 2.826], [1.538, 4.44, 2.826], [-1.538, 4.44, 2.826], [-0.002, 7.106, 4.716], [-0.001, 1.774, 4.716], [1.538, 4.437, 4.712], [-1.535, 4.442, 4.723], [1.534, 6.212, 5.345], [1.538, 0.897, 5.366], [3.072, 3.553, 5.359], [0.007, 3.544, 5.357], [1.532, 6.2, 7.221], [0.012, 3.536, 7.239], [3.076, 3.556, 7.246], [1.538, 0.897, 7.256], [4.599, 2.665, 7.83], [-0.008, 5.298, 7.853], [-1.53, 2.662, 7.861], [1.556, 2.678, 7.939], [1.715, 7.599, 9.646], [-0.327, 5.162, 9.697], [-1.631, 2.981, 9.727], [1.757, 2.85, 9.84], [0.056, 6.86, 11.088], [0.099, 3.487, 11.285], [2.66, 4.345, 11.598], [0.344, 0.961, 11.626], [-1.88, 3.49, 13.333], [1.493, 3.072, 13.439], [-1.239, 5.824, 13.526], [3.827, 2.404, 13.62], [2.516, 4.486, 15.308], [0.479, 6.019, 15.318], [0.241, 1.129, 15.324], [-0.104, 3.678, 15.286], [-1.814, 3.471, 17.17], [1.472, 3.107, 17.165], [-1.289, 5.82, 17.172], [3.773, 2.38, 17.181], [2.572, 4.464, 19.052], [0.448, 6.075, 19.05], [0.248, 1.095, 19.051], [-0.086, 3.74, 19.055]]}, "structure_relaxed_in_r2scan": {"lattice_angstrom": [[4.614, 2.664, 0.0], [-3.076, 5.327, 0.0], [-2.306, 1.179, 35.467]], "species": ["As", "As", "Rh", "Rh", "Rh", "Rh", "As", "As", "Si", "Si", "Si", "Si", "C", "C", "C", "C", "Si", "Si", "Si", "Si", "C", "C", "C", "C", "Si", "Si", "Si", "Si", "C", "C", "C", "C", "Si", "Si", "Si", "Si", "C", "C", "C", "C", "Si", "Si", "Si", "Si", "C", "C", "C", "C", "Si", "Si", "Si", "Si", "C", "C", "C", "C", "Si", "Si", "Si", "Si", "C", "C", "C", "C", "Si", "Si", "Si", "Si", "C", "C", "C", "C", "Si", "Si", "Si", "Si", "Rh", "Rh", "Rh", "As", "As", "As", "Rh", "Rh", "Rh", "As", "As", "Rh", "As", "As", "Rh", "Rh", "Rh", "As", "As", "Rh"], "cartesian_positions_angstrom": [[0.506, 2.371, -14.552], [0.766, 7.244, -14.557], [-1.519, 3.878, -14.45], [1.059, 4.738, -14.417], [2.198, 2.52, -12.802], [0.205, 0.647, -12.814], [-0.531, 5.446, -12.632], [2.91, 4.814, -12.64], [1.584, 2.635, -10.48], [-0.001, 0.054, -10.486], [3.056, 5.317, -10.325], [-0.022, 5.318, -10.322], [0.016, 3.526, -9.802], [1.522, 6.242, -9.802], [3.077, 3.556, -9.732], [-1.537, 6.215, -9.729], [0.009, 3.54, -7.884], [1.532, 6.231, -7.885], [3.078, 3.551, -7.867], [-1.539, 6.218, -7.865], [1.534, 4.447, -7.257], [-1.535, 4.433, -7.255], [0.001, 1.775, -7.236], [-0.001, 7.106, -7.236], [0.001, 7.104, -5.35], [0.0, 1.778, -5.35], [1.535, 4.442, -5.359], [-1.538, 4.435, -5.357], [1.538, 6.216, -4.718], [1.538, 0.885, -4.719], [3.075, 3.554, -4.718], [0.001, 3.553, -4.718], [1.538, 6.215, -2.832], [1.538, 0.888, -2.832], [3.076, 3.552, -2.832], [0.0, 3.552, -2.832], [3.076, 5.327, -2.209], [0.0, 5.327, -2.209], [0.0, 0.0, -2.209], [1.538, 2.664, -2.209], [3.076, 5.327, -0.315], [0.0, 5.327, -0.315], [0.0, 0.0, -0.315], [1.538, 2.664, -0.315], [1.538, 6.215, 0.315], [1.538, 0.888, 0.315], [3.076, 3.552, 0.315], [0.0, 3.552, 0.315], [1.538, 6.215, 2.203], [1.538, 0.888, 2.203], [3.076, 3.552, 2.203], [0.0, 3.552, 2.203], [0.0, 7.103, 2.826], [0.0, 1.776, 2.826], [1.538, 4.44, 2.826], [-1.538, 4.44, 2.826], [0.001, 7.107, 4.719], [0.004, 1.774, 4.719], [1.544, 4.438, 4.715], [-1.531, 4.441, 4.726], [1.538, 6.216, 5.343], [1.543, 0.896, 5.368], [3.08, 3.554, 5.357], [0.014, 3.545, 5.348], [1.538, 6.206, 7.221], [0.024, 3.54, 7.232], [3.089, 3.559, 7.247], [1.55, 0.893, 7.265], [4.611, 2.667, 7.854], [0.006, 5.295, 7.854], [-1.521, 2.672, 7.838], [1.569, 2.682, 7.921], [1.668, 7.58, 9.687], [-0.266, 5.14, 9.713], [-1.615, 2.992, 9.697], [1.774, 2.819, 9.818], [0.018, 6.828, 11.092], [0.095, 3.392, 11.232], [2.584, 4.377, 11.562], [0.294, 0.929, 11.687], [-1.931, 3.51, 13.359], [1.439, 3.075, 13.411], [-1.3, 5.839, 13.625], [3.767, 2.398, 13.639], [2.483, 4.521, 15.365], [0.458, 6.034, 15.349], [0.195, 1.128, 15.382], [-0.111, 3.672, 15.265], [-1.807, 3.502, 17.191], [1.474, 3.111, 17.178], [-1.293, 5.857, 17.264], [3.79, 2.38, 17.267], [2.549, 4.502, 19.022], [0.47, 6.084, 19.12], [0.254, 1.13, 19.124], [-0.082, 3.731, 19.039]]}}], "notes_on_the_results": {"notes": ["the search could add or remove atoms at the chemical potentials given, as if from a reservoir, and the interface energy includes what that gained; had the two crystals been their only source, with pure elements left over, the same cells would give 1.64 J/m², or less if those elements reacted in turn"]}, "run_times": ["structure search with the learned potential PET-MAD, 2 runs (96 to 209 atoms): 470 to 1,137 s each on 16 vCPUs (AMD EPYC).", "r²SCAN relaxation in our DFT code, 2 runs (96 to 209 atoms): 210 to 421 s each on 16 vCPUs (AMD EPYC, Intel Xeon).", "r²SCAN single point in our DFT code (209 atoms): 1,125 s on 16 vCPUs (AMD EPYC).", "r²SCAN single point in our DFT code (96 atoms): 73 s on 16 vCPUs (AMD EPYC)."]}